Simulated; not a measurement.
{"material": "amorphous Ta₆₈Hf₁₈Y₁₄ oxide", "nominal_atomic_percent": {"Hf": 5.5, "O": 69.42, "Ta": 20.8, "Y": 4.28}, "how_its_cells_were_made": "The learned potential PET-MAD-S 1.6 cooled 6 melts of about 100 atoms (starting temperature 4200 to 4500 K) at 93 to 99 K/ps, with its pressure corrected to DFT's, to 45% of their starting temperature, and then to 300 K in a few ps. VASP, in r²SCAN+rVV10 without spin, then relaxed each glass's atoms and volume at 0 K. Springs kept the hot anions from pairing. So fast a quench leaves more disorder than a real glass has, and the composition may really crystallise or unmix.", "cell": "Number 5 of 6. One cell's values scatter about the glass's.", "atoms_in_the_cell": {"Hf": 5, "O": 70, "Ta": 21, "Y": 5}, "structure": {"method": "A learned potential's quench, last relaxed in r²SCAN+rVV10 by our DFT code.", "cubic_cell_side_angstrom": 11.137, "positions_angstrom": {"Hf": [[5.61, 5.08, 8.31], [7.92, 6.13, 10.86], [1.0, 3.98, 5.51], [4.82, 10.52, 9.11], [10.46, 5.63, 1.82]], "O": [[0.53, 6.98, 2.81], [3.53, 1.51, 3.05], [9.01, 0.12, 7.26], [6.08, 0.43, 4.46], [0.73, 1.3, 2.66], [9.7, 1.92, 9.09], [8.76, 2.38, 6.32], [4.28, 6.59, 7.83], [9.49, 7.45, 5.33], [3.13, 9.97, 8.09], [6.16, 3.25, 4.82], [3.56, 4.41, 1.91], [7.01, 4.39, 0.32], [5.75, 2.42, 2.06], [2.71, 3.24, 5.45], [7.9, 10.6, 0.53], [6.17, 5.47, 6.38], [1.2, 5.13, 0.96], [4.49, 1.29, 8.88], [2.23, 6.59, 9.73], [8.68, 6.67, 1.84], [4.9, 10.83, 11.08], [10.18, 9.1, 1.66], [8.45, 1.64, 3.69], [7.18, 3.72, 8.4], [5.32, 8.08, 2.97], [1.98, 1.57, 9.59], [4.26, 8.57, 9.86], [6.71, 7.64, 0.87], [9.86, 3.89, 2.54], [9.31, 5.67, 6.94], [1.07, 9.66, 3.03], [2.9, 8.14, 6.47], [2.35, 10.85, 5.08], [6.53, 1.36, 6.96], [4.23, 3.63, 7.9], [7.29, 7.74, 7.02], [9.62, 8.65, 7.81], [6.77, 6.28, 9.35], [1.11, 4.64, 3.57], [7.9, 8.83, 2.97], [7.85, 9.84, 5.34], [1.82, 4.07, 9.06], [5.73, 10.52, 2.3], [6.71, 7.5, 4.7], [7.93, 5.54, 4.06], [0.62, 0.1, 7.22], [1.11, 8.37, 8.08], [10.86, 2.53, 4.77], [3.17, 10.57, 1.83], [0.2, 7.22, 0.25], [2.78, 7.5, 1.68], [9.66, 1.56, 1.14], [8.81, 8.04, 10.55], [4.62, 4.41, 10.26], [1.47, 9.43, 11.04], [11.08, 3.58, 10.44], [4.2, 2.27, 0.2], [0.86, 5.87, 6.25], [10.37, 0.04, 4.76], [7.37, 1.22, 9.78], [0.42, 8.73, 5.74], [6.61, 10.01, 8.38], [10.88, 6.38, 8.8], [10.17, 10.69, 10.16], [9.8, 5.4, 11.04], [4.97, 9.32, 5.34], [0.27, 2.78, 7.15], [3.49, 5.85, 4.12], [5.8, 5.36, 2.34]], "Ta": [[6.25, 9.62, 4.11], [4.69, 0.81, 1.55], [5.31, 3.95, 0.93], [2.33, 5.74, 2.62], [10.09, 2.14, 2.98], [0.51, 2.53, 9.05], [10.74, 7.11, 6.87], [7.12, 1.78, 5.14], [3.04, 7.81, 8.57], [8.4, 8.89, 1.05], [6.92, 6.77, 2.87], [1.8, 9.77, 6.58], [7.83, 2.06, 8.12], [9.0, 0.78, 10.73], [3.59, 2.83, 9.43], [7.87, 6.24, 5.85], [2.07, 0.17, 3.25], [0.64, 5.45, 10.2], [7.98, 9.46, 7.23], [1.1, 8.51, 1.42], [10.38, 1.08, 6.28]], "Y": [[4.61, 8.79, 1.0], [10.84, 8.69, 9.74], [10.08, 9.11, 4.04], [4.2, 3.51, 4.0], [4.6, 7.14, 5.6]]}}, "density": {"method": "The volume that VASP's r²SCAN+rVV10 gave after the learned potential's quench.", "known_error": "It was 4% from the measured density (root mean square) in 45 oxide glasses and dense films.", "g_per_cm3": 7.52}, "thermal_conductivity": {"method": "Calculated by the harmonic theory of Allen and Feldman, in r²SCAN+rVV10 without spin, by our plane-wave PAW DFT code. That relaxed the cell's atoms again at its volume, to 0.003 eV/Å, and found its force constants by perturbation theory, at 500 eV and Γ. They were interpolated to 4×4×4 wavevectors, with the long-ranged forces of the Born charges. A mode's diffusivity sums its couplings to the others by the heat flux, and we gave that sum's delta function a Gaussian's standard deviation of 1.1 meV, which is four spacings of the lower half of the modes. The modes have Bose–Einstein statistics, and the structure is frozen at every temperature. Anharmonicity, the long free paths of sound waves, any electrons' heat and a film's interfaces are left out.", "known_error": "It usually reads low, and it failed its check on films. For about 55 bulk oxide glasses at room temperature, it gave a median 0.8 of the measured value, and 0.65 to 1.1 for eight in ten. About a quarter of those were measured as diffusivities, which we multiplied by our own heat capacities. For 19 oxide and nitride films the median was 0.8 too, but that range was 0.5 to 1.6, and it predicted the changes between one laboratory's films no better than assuming none. In–Zn and In–Ga–Zn oxides read 0.45 to 0.75, and no oxide of Hf or Zr could be checked. Other temperatures are nearly unchecked, and the cold values can be much lower still, as Si₃N₄'s was at 100 K.", "cautions": ["Some of these results are doubtful; see the notes after them."], "at_300_k_w_per_m_k": 0.7, "along_x_y_and_z_at_300_k_w_per_m_k": [0.71, 0.705, 0.684], "by_temperature_w_per_m_k": {"100 K": 0.366, "150 K": 0.489, "200 K": 0.581, "250 K": 0.649, "300 K": 0.7, "400 K": 0.766, "500 K": 0.805, "600 K": 0.829}, "notes_on_the_results": {"cautions": ["In this cell, some interpolated modes away from Γ are imaginary, and are left out."]}}, "dielectric_response": {"method": "Perturbation theory in r²SCAN+rVV10 by our DFT code, on a shifted 2×2×2 mesh, with the ions' part from the harmonic modes at Γ. One soft mode can dominate that part in a cell.", "known_error": "These weren't themselves checked against measurements. In 356 oxide cells both constants were a median 2% above those of a method in VASP, whose static constant erred by about 25% against measured oxides. That one was 1.6 to 1.8 times too high for five of nine films with much La or Zr, and only 0.4 to 0.6 of the four highest measured constants, those of Nb₂O₅, SrTa₂O₆, LaLuO₃ and a bismuth borate.", "electronic_dielectric_constant": 4.16, "static_dielectric_constant": 16.5, "mean_born_charges_e": {"Hf": 5.29, "O": -2.39, "Ta": 5.74, "Y": 4.01}}, "run_times": ["r²SCAN+rVV10 relaxation, perturbation theory with a field and Allen–Feldman sums in our DFT code (101 atoms): 662 s on 16 vCPUs (AMD EPYC)."]}